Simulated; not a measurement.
{"formula": "Na2ZrSi2O7", "space_group": "P-1", "property": "effective masses", "method": {"name": "r²SCAN without spin–orbit coupling or phonons, as the bare bands' conductivity masses, averaged over each edge's carriers at 300 K", "program": "The DFT code and BoltzTraP2 26.3.1", "known_error": "We have no test on bands as narrow as its holes', whose masses depend strongly on the functional, and whose real carriers often hop as small polarons, while in our tests the electrons' masses of 12 semiconductors were 8% off HSE06's."}, "notes": ["A carrier's mass is the harmonic mean over directions.", "The distance to the next band is the least at one k-point, among the states within 0.1 eV of the edge.", "A density-of-states mass gives the effective density of states at 300 K, and can lie under the conductivity mass where a band isn't parabolic.", "The remaining notes are on the crystal's structure and ground state.", "The gap in r²SCAN is typically 20 to 30% too narrow, by our tests."], "structure": {"cell": {"a": 5.436, "b": 6.579, "c": 8.836, "alpha": 71.28, "beta": 87.13, "gamma": 85.51}, "sites": [["Na", "2i", 0.2426, 0.382, 0.1009], ["Na", "2i", 0.2624, 0.153, 0.5052], ["Zr", "2i", 0.2824, 0.791, 0.2714], ["Si", "2i", 0.1806, 0.5618, 0.664], ["Si", "2i", 0.2737, 0.8509, 0.8542], ["O", "2i", 0.0327, 0.0083, 0.7943], ["O", "2i", 0.1036, 0.5042, 0.3235], ["O", "2i", 0.215, 0.6156, 0.8339], ["O", "2i", 0.2084, 0.7801, 0.5137], ["O", "2i", 0.3358, 0.7812, 0.0412], ["O", "2i", 0.3817, 0.3719, 0.6607], ["O", "2i", 0.4781, 0.0691, 0.2521]], "relaxed_in": "r²SCAN", "starting_structure": "a measured one from the Crystallography Open Database"}, "values": {"electron_mass_mₑ": 0.83, "electron_masses_by_direction_mₑ": {"at 9° from [111]": 0.65, "at 19° from [1−11]": 0.83, "at 29° from [10−1]": 1.2}, "electron_density_of_states_mass_mₑ": 0.75, "effective_density_of_conduction_states_at_300_K_per_cm3": 1.6e+19, "conduction_bottom_at": "Γ", "distance_to_the_next_conduction_band_eV": 0.18, "hole_mass_mₑ": 3.7, "hole_masses_by_direction_mₑ": {"at 14° from [11−1]": 2.3, "at 18° from a": 3.4, "at 20° from b": 13}, "hole_density_of_states_mass_mₑ": 4.4, "effective_density_of_valence_states_at_300_K_per_cm3": 2.3e+20, "valence_top_at": "Γ", "distance_to_the_next_valence_band_eV": 0.07}, "ground_state": {"method": "r²SCAN", "program": "dft", "energy_above_hull_meV_per_atom": 0, "magnetic_order": "none"}, "run_times": {"this_property": ["r²SCAN single point with band energies, 5 runs (24 atoms, 45 k-points): from 14 s (bands at 100 k-points) to 24 s (bands at 320 k-points) on 16 vCPUs (AMD EPYC), summing to 1.7 min.", "BoltzTraP2, band interpolation and Boltzmann transport (24 atoms, 11 bands, 628 irreducible k-points): 15 s on 4 vCPUs (Intel Xeon).", "Together these used 28 vCPU-minutes."]}}